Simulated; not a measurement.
{"formula": "KNaAgBr3", "space_group": "P2_1/m", "property": "refractive index and optical absorption", "method": {"name": "r²SCAN+rVV10 by independent particles, moved to HSE06's gap, without excitons, local fields, phonons or spin–orbit coupling", "program": "dft", "known_error": "In our tests on 54 crystals with direct gaps over 1.2 eV, it missed the refractive index measured below the gap by 3% on average, while Abbe numbers were about a quarter too high, and absorption near the edge was often only half the measured."}, "notes": ["The onsets share the error of HSE06's gap. In our tests on 80 compounds of Cu or Ag, HSE06 missed the measured gap by 0.35 eV on average, and was usually too narrow.", "The remaining notes are on the crystal's structure and ground state.", "r²SCAN+rVV10 puts Cu's and Ag's filled d levels too high, so such a compound's gap is typically 1 to 2 eV too narrow, and can close."], "caution": "Some of these results are doubtful; see the notes after them.", "values": {"refractive_index_at_long_wavelengths": 1.78, "electronic_permittivity": 3.15, "refractive_index_at_589_nm": 1.82, "refractive_index_at_589_nm_by_polarisation": {"nearly perpendicular to the ab plane": 1.8, "along b": 1.82, "at 7° from a": 1.83}, "birefringence_at_long_wavelengths": 0.023, "birefringence_at_589_nm": 0.027, "abbe_number": 25, "onset_of_direct_absorption_at_1_per_μm_eV": 3.64, "onset_above_band_gap_eV": 0.05, "onset_of_direct_absorption_at_10_per_μm_eV": 4.2, "direct_absorption_at_589_nm_per_μm": 0, "efficiency_of_an_ideal_solar_cell_0.5_μm_thick_by_direct_absorption_percent": 0.8}, "structure": {"cell": {"a": 8.704, "b": 4.289, "c": 9.716, "beta": 105.69}, "sites": [["K", "2e", 0.2053, 0.25, 0.228], ["Na", "2e", 0.661, 0.25, 0.1368], ["Ag", "2e", 0.0896, 0.25, 0.5877], ["Br", "2e", 0.0967, 0.25, 0.863], ["Br", "2e", 0.548, 0.25, 0.83], ["Br", "2e", 0.7539, 0.25, 0.4816]], "relaxed_in": "r²SCAN+rVV10", "starting_structure": "a calculated one from the Alexandria database"}, "ground_state": {"method": "r²SCAN+rVV10", "program": "dft", "energy_above_hull_meV_per_atom": 33, "magnetic_order": "none"}, "notes_on_the_results": {"notes": ["Every transition is moved up by 0.85 eV, which makes the least direct gap 3.59 eV, as in HSE06. That is also its band gap.", "The transition across r²SCAN+rVV10's least direct gap, at Γ, is weak: its Kane energy 2|p|²/m is 0.88 eV, as a mean over polarisations. The first transition at that point whose mean Kane energy is 1 eV or more lies 2.83 eV higher.", "Some polarisation reaches 1 per μm at 3.60 eV, and at 3.94 eV all of them do, a spread of 0.35 eV. The first polarisation lies along b and the last at 32° from c, 90° apart.", "Up to 11 eV, the mean ε₂, smoothed by 0.1 eV, has peaks of 0.85 at 4.2 eV and 4.8 at 8.9 eV.", "Spin–orbit coupling, which is left out, narrows the band gap by 0.07 eV, and may move the onsets by as much."]}, "run_times": {"this_property": ["HSE06 single point with band energies (12 atoms, 30 k-points, bands at 5 k-points): 29 s on 16 vCPUs (Intel Xeon).", "r²SCAN+rVV10 single point with independent-particle optics (12 atoms, 48 k-points, 120 bands, k·p interpolation between the k-points): 2.1 min on 4 vCPUs (Intel Xeon).", "r²SCAN+rVV10 single point with independent-particle optics (12 atoms, 48 k-points, 1 k-point for the optics, 27 empty bands): 17 s on 4 vCPUs (AMD EPYC).", "Together these used 17 vCPU-minutes."]}}